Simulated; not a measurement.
{"formula": "Ag2MgFeF7", "space_group": "Imma", "property": "electronic permittivity and Born charges", "method": {"name": "HSE06 perturbation theory, with the ions held, on the structure from r²SCAN+U (U = 2.5 eV on Fe), in its magnetic order", "program": "dft", "known_error": "In our tests of HSE06 on 15 magnetic insulators, beside four in which it gave no value or didn't finish, the electronic permittivity was typically 6% from the measured one, and no crystal's mean error was much over 10%, except in two compounds of Eu, whose values were 20 and 51% too high."}, "notes": ["The indices and the reflectance, at normal incidence, hold well below the gap and above the vibrations, and the polarisability is by Clausius and Mossotti's relation. A single permittivity is a mean over directions, and the single index and the reflectance follow from the mean electronic permittivity. The principal indices are listed lowest first, and the birefringence is their spread.", "Tensors have x along a and y in the plane of a and b, and a Born tensor is that of the atom at its site's listed position, with a row for each direction of the field. An element's sites are numbered in the structure's order.", "The structure's stability wasn't tested in HSE06.", "The remaining notes are on the crystal's structure and ground state.", "In our tests on five chlorides and bromides, the gap in r²SCAN with a U was up to 1.5 eV too narrow. We have tested no fluoride, whose gap may be several eV too narrow.", "r²SCAN+U can choose the wrong magnetic order, or give one to a crystal that really has none."], "structure": {"cell": {"a": 7.309, "b": 10.3, "c": 7.69}, "sites": [["Ag", "4a", 0, 0, 0], ["Ag", "4c", 0.25, 0.25, 0.25], ["Mg", "4d", 0.25, 0.25, 0.75], ["Fe", "4b", 0, 0, 0.5], ["F", "4e", 0, 0.25, 0.8387], ["F", "8h", 0, 0.0943, 0.2784], ["F", "16j", 0.1928, 0.1155, 0.5734]], "relaxed_in": "r²SCAN+U (U = 2.5 eV on Fe)", "starting_structure": "a guess, made by putting other elements into another crystal's structure, and relaxing or resizing it with learned potentials"}, "values": {"electronic_permittivity": 2.5, "refractive_index": 1.58, "principal_refractive_indices": [1.574, 1.583, 1.59], "birefringence": 0.016, "reflectance_below_the_gap": 0.051, "electronic_polarisability_Å3_per_formula_unit": 11.5, "electronic_permittivity_tensor": [[2.53, 0, 0], [0, 2.48, 0], [0, 0, 2.5]], "born_charges_e": [{"site": "Ag1", "mean": 1.38, "tensor": [[1.49, 0, 0], [0, 1.22, 0.08], [0, 0.13, 1.43]]}, {"site": "Ag2", "mean": 1.37, "tensor": [[1.48, 0, -0.2], [0, 1.49, 0], [-0.22, 0, 1.12]]}, {"site": "Mg", "mean": 2.22, "tensor": [[2.06, 0, 0.24], [0, 2.31, 0], [-0.03, 0, 2.29]]}, {"site": "Fe", "mean": 3.39, "tensor": [[3.5, 0, 0], [0, 3.31, -0.34], [0, -0.4, 3.35]]}, {"site": "F1", "mean": -1.16, "tensor": [[-1.25, 0, 0], [0, -1.19, 0], [0, 0, -1.03]]}, {"site": "F2", "mean": -1.24, "tensor": [[-0.97, 0, 0], [0, -1.17, 0.32], [0, 0.32, -1.57]]}, {"site": "F3", "mean": -1.18, "tensor": [[-1.33, -0.35, -0.18], [-0.33, -1.2, -0.2], [-0.13, -0.17, -1.0]]}]}, "ground_state": {"method": "r²SCAN+U", "program": "dft", "energy_above_hull_meV_per_atom": 2, "magnetic_order": "antiferromagnetic"}, "run_times": {"this_property": ["HSE06 single point (22 atoms, 16 k-points, spin-polarised): 26 s on 16 vCPUs (AMD EPYC).", "HSE06 DFPT permittivity and Born charges with their ground state (22 atoms, 16 k-points, further k-points of its own for the field's response, spin-polarised): 4.0 min on 32 vCPUs (AMD EPYC).", "Together these used 2.3 vCPU-hours."]}}